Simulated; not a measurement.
{"formula": "TaSeS", "space_group": "R3m", "property": "a calculation that gave no result", "of": {"calculation": "magnetocrystalline anisotropy", "settings": {"functional": "r2SCAN", "self-consistent": false}}, "method": {"name": "magnetocrystalline anisotropy, for the crystal as relaxed in r²SCAN+rVV10", "program": "dft"}, "notes": ["The remaining notes are on the crystal's structure and ground state.", "The magnetic orders were compared without spin–orbit coupling, which is strong on Ta, and can change which is lowest."], "caution": "The crystal's structure or ground state is in some doubt; see the notes after the results.", "structure": {"cell": {"a": 3.39, "c": 18.886}, "sites": [["Ta", "3a", 0, 0, 0], ["Se", "3a", 0, 0, 0.424], ["S", "3a", 0, 0, 0.2538]], "relaxed_in": "r²SCAN+rVV10", "starting_structure": "a calculated one from the Alexandria database"}, "ground_state": {"method": "r²SCAN+rVV10", "program": "dft", "energy_above_hull_meV_per_atom": 4, "magnetic_order": "ferromagnetic", "kind_of_order_is_decided_in_this_method": false}, "notes_on_the_results": {"notes": ["The anisotropy is not settled, since the spins' response to spin–orbit coupling could not be solved.", "The remaining notes are on the crystal's structure and ground state.", "The magnetic order is undecided, since the lowest states are too close to rank with confidence. DFT often gives a metal weak moments that the real one lacks, so this one's may not be real."]}, "run_times": {"this_calculation": ["r²SCAN single point with force-theorem magnetic anisotropy, stopped by an error (3 atoms, 784 k-points, spin-polarised): 15 s on 16 vCPUs (AMD EPYC)."]}}